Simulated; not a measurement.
{"formula": "YAlGeO5", "space_group": "C2/c", "property": "relaxed structure and formation energy", "method": {"name": "r²SCAN", "program": "dft", "known_error": "On oxides and halides in our tests, it missed measured formation enthalpies by 0.07 eV per atom and volumes by 1% on average. Its competing phases and elements may have used any of our builds. Put on one zero, their energies agreed within 0.13 meV per atom in nine of ten, but about one magnetic run in fifty ended in another state."}, "notes": ["A learned potential took the relaxation's first steps, and DFT finished it. No distortion of lower symmetry was looked for, except any that an order of spins or orbitals brings, so the crystal may be unstable against one.", "The hull is built from a list of measured and predicted phases of these elements, in the same method. Most of those were relaxed by a learned potential and then loosely by DFT, which in a few left the potential's cell as it was.", "In our tests the cohesive energies of 22 transition metals missed by 0.4 eV per atom on average, and a compound carries its elements' errors in proportion.", "A label such as O1 counts that element's sites, in the structure's order.", "The gap in r²SCAN is typically 20 to 30% too narrow, by our tests."], "values": {"formation_energy_eV_per_atom": -2.95, "energy_above_hull_meV_per_atom": 65, "cohesive_energy_eV_per_atom": 6.17, "band_gap_eV": 4.22, "gap_is_direct": false, "least_direct_gap_eV": 4.25, "density_g_per_cm3": 4.98, "volume_Å3_per_atom": 11.19, "magnetic_order": "none", "dimensions_of_bonding": 3, "is_polar": false, "nearest_neighbours_Å": {"Ge–O": 1.75, "Al–O": 1.82, "Y–O": 2.16}, "neighbours": {"Y": "9 O (7 at 2.16 to 2.45 and 2 at 3.07 Å) [2 more O at 3.61 Å]", "Al": "6 O (2 at 1.82 and 4 at 1.97 Å) [AlO₆ octahedron, angles 84 to 96°]", "Ge": "4 O at 1.75 Å [GeO₄ tetrahedron, angles 104 to 116°]", "O1": "2 Al at 1.82 Å (140° apart) and 1 Y at 2.16 Å", "O2": "1 Ge at 1.75 Å, 1 Al at 1.97 Å (Ge–O–Al 124°) and 2 Y at 2.37 and 2.45 Å", "O3": "1 Ge at 1.75 Å, 1 Al at 1.97 Å (Ge–O–Al 134°) and 2 Y at 2.44 and 3.07 Å"}, "shortest_distances_of_other_pairs_Å": {"Y–Ge": 3.1, "Y–Al": 3.27, "Al–Ge": 3.29, "Al–Al": 3.42, "Y–Y": 3.92, "Ge–Ge": 3.93}, "lowest_mixture_of_other_formulas": [{"formula": "Y2Ge2O7", "space_group": "Fd-3m", "share_of_atoms": 0.688, "formation_energy_eV_per_atom": -2.854, "structure_is_from": "the Materials Project"}, {"formula": "Al2O3", "space_group": "R-3c", "share_of_atoms": 0.312, "formation_energy_eV_per_atom": -3.308, "structure_is_from": "the Materials Project"}], "energy_above_that_mixture_meV_per_atom": 45}, "structure": {"cell": {"a": 6.518, "b": 8.69, "c": 6.836, "beta": 112.33}, "sites": [["Y", "4e", 0, 0.3208, 0.25], ["Al", "4a", 0, 0, 0], ["Ge", "4e", 0, 0.6771, 0.25], ["O", "4e", 0, 0.0718, 0.25], ["O", "8f", 0.1092, 0.2078, 0.6033], ["O", "8f", 0.1871, 0.4472, 0.9318]], "relaxed_in": "r²SCAN", "before_relaxation": {"source": "a calculated one from the Alexandria database", "space_group": "C2/c", "cell": {"a": 6.609, "b": 8.784, "c": 6.925, "beta": 112.71}, "sites": [["Y", "4e", 0, 0.3196, 0.25], ["Al", "4a", 0, 0, 0], ["Ge", "4e", 0, 0.6758, 0.25], ["O", "4e", 0, 0.0711, 0.25], ["O", "8f", 0.1071, 0.2089, 0.6019], ["O", "8f", 0.1879, 0.4497, 0.9295]]}}, "notes_on_the_results": {"notes": ["Through its 9 O, Y shares edges with 4 Y, 4 Al and 3 Ge, and corners with 2 Al and 2 Ge. Through its 6 O, Al shares edges with 4 Y, and corners with 2 Y, 2 Al (Al–O–Al 140°) and 4 Ge. Through its 4 O, Ge shares edges with 3 Y, and corners with 2 Y and 4 Al.", "The formation energy is relative to hcp Y (ferromagnetic in r²SCAN, unlike the real metal; the moments lower that metal by about 40 meV per Y atom), fcc Al, diamond Ge and O₂ molecules.", "The crystal lies 65 meV per atom above another structure of this formula, one from the Materials Project in space group Pbam. That structure has a formation energy of −3.015 eV per atom and 10.6 Å³ per atom, and is listed with 32 atoms in its primitive cell. On its own mesh of k-points, that structure's gap is 4.8 eV in r²SCAN. The Materials Project or the COD lists a sample in that space group.", "No moments survive from a start with parallel spins.", "The band gap is indirect, from a point near k = (0.26, 0, −0.21) to Γ. At their nearest, the two edges' k-points lie 0.27 Å⁻¹ apart. The least direct gap lies at Γ. Here k is in the reciprocal axes of the conventional cell."]}, "run_times": {"relaxation_and_ground_state": ["The learned potential PET-MAD, first guess at the structure, which DFT may not use (16 atoms): 17 s on 4 vCPUs (AMD EPYC).", "r²SCAN single point (16 atoms, 48 k-points, spin-polarised): 14 s on 4 vCPUs (AMD EPYC).", "r²SCAN single point (16 atoms, 245 k-points): 9 s on 16 vCPUs (AMD EPYC).", "r²SCAN relaxation (16 atoms, 48 k-points, 5 steps): 7 s on 16 vCPUs (AMD EPYC).", "r²SCAN single point with band energies (16 atoms, 48 k-points, bands at 109 k-points): 6 s on 16 vCPUs (AMD EPYC).", "r²SCAN single point with band energies (16 atoms, 48 k-points, bands at 15 k-points): 14 s on 4 vCPUs (AMD EPYC).", "Together these used 8.9 vCPU-minutes."]}}